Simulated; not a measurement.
{"formula": "Sc4Au2O", "space_group": "I4/mmm", "property": "Mössbauer parameters", "of": {"nucleus": "197Au"}, "method": {"name": "r²SCAN", "program": "dft", "known_error": "Those of linear gold(I) were 11 to 38% too small, and those of square-planar gold(III) up to 1.9 mm/s off, most of all where the measured one is near zero. These runs use the DFT code's usual PAW data, as the ground state did."}, "notes": ["The hyperfine field rests on the calculated magnetic order, leaves out its orbital and dipolar parts, which can be as large, and isn't given as a value. It has hardly been tested at this nucleus, and may be several times off.", "Spin–orbit coupling is left out, which can move the gradients at and beside Au. In our tests it moved some heavy elements' by next to nothing, and Bi's in Bi₂Se₃ by over half.", "The gradients are those of the magnetic state, whose order, uneven filling of the orbitals or slight distortion can give a site a gradient or an asymmetry that the structure's symmetry forbids.", "The line was fitted to shifts from −1.47 to +2.45 mm/s, so one outside that range may be further off."], "caution": "The crystal's structure or ground state is in some doubt; see the notes after the results.", "values": {"sites": {"Au": {"isomer_shift_mm_per_s": null, "quadrupole_splitting_mm_per_s": 2.92, "Vzz_1e21_V_per_m2": 27.5, "asymmetry": 0, "Vzz_axis": "along c (towards a neighbouring Sc)", "contact_hyperfine_field_T": null}}}, "structure": {"cell": {"a": 4.315, "c": 13.904}, "sites": [["Sc", "4c", 0, 0.5, 0], ["Sc", "4e", 0, 0, 0.1779], ["Au", "4e", 0, 0, 0.3686], ["O", "2a", 0, 0, 0]], "relaxed_in": "r²SCAN", "starting_structure": "a calculated one from the Alexandria database"}, "ground_state": {"method": "r²SCAN", "program": "dft", "energy_above_hull_meV_per_atom": 90, "magnetic_order": "ferromagnetic", "kind_of_order_is_decided_in_this_method": false}, "notes_on_the_results": {"notes": ["The parameters are for atoms at rest. Velocities are for the γ ray of 77.3 keV. The splitting has the sign of eQVzz, for the ground level's tabulated quadrupole moment Q of +547 mb (Stone, IAEA, INDC(NDS)-0833, 2021).", "At Au the isomer shift comes out as +7.03 mm/s.", "At Au the calculation gives a contact hyperfine field of −10.7 T, counted as positive along the crystal's net spin moment.", "By Löwdin's projections in the DFT code, Au's d orbitals hold 9.53 electrons, and dxy + dx²−y² − (dxz + dyz)/2 − dz² is +0.03, with z along the axis of Vzz. These counts move charge from anions to cations, so they compare only between sites with like neighbours, and to about 0.03 electron. A positive imbalance makes Vzz more positive, but uneven p orbitals, which aren't counted, often outweigh it.", "The isomer shift is against a source in Pt, from the density at the nucleus by a straight line that is fitted to the measured shifts of 12 sites. It misses those by nearly a fifth of their range, so the shift isn't given as a value.", "The remaining notes are on the crystal's structure and ground state.", "The magnetic order is undecided, since a rougher run with opposed spins, which are slight within the atomic spheres, ended near or below parallel spins and wasn't followed up. DFT often gives a metal weak moments that the real one lacks, so this one's may not be real.", "We don't give the band gap with spin–orbit coupling, which is in doubt."]}, "run_times": {"this_property": ["r²SCAN single point with electric field gradients (7 atoms, 3,087 k-points, spin-polarised): 5.7 min on 4 vCPUs (Intel Xeon).", "r²SCAN single point with electric field gradients on a coarser k-mesh as a check (7 atoms, 1,728 k-points, spin-polarised): 3.0 min on 4 vCPUs (Intel Xeon).", "r²SCAN single point (7 atoms, 800 k-points, spin-polarised): 89 s on 4 vCPUs (Intel Xeon).", "Together these used 41 vCPU-minutes."]}}